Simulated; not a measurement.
{"formula": "Ca3RhZn2", "space_group": "Pnma", "property": "plasma frequency and Fermi velocity", "method": {"name": "r²SCAN", "program": "The DFT code and BoltzTraP2 26.3.1", "known_error": "In our tests on 28 metals, its plasma frequencies missed the measured ones by 13% in the median and were mostly too high, most of all in the magnets Fe and FeSn, at 1.7 and 2.6 times the measured."}, "notes": ["BoltzTraP2 interpolated the bands from 3045 irreducible k-points. The sums over the Fermi surface are at 300 K, without spin–orbit coupling. The plasma frequency is Drude's, unscreened. All electrons are taken to have one mean free path λ, which isn't calculated. Correlations that make electrons heavier are left out."], "structure": {"cell": {"a": 11.981, "b": 4.216, "c": 12.103}, "sites": [["Ca", "4c", 0.0538, 0.25, 0.126], ["Ca", "4c", 0.2223, 0.25, 0.7913], ["Ca", "4c", 0.3858, 0.25, 0.0489], ["Rh", "4c", 0.1242, 0.25, 0.3683], ["Zn", "4c", 0.2983, 0.25, 0.4852], ["Zn", "4c", 0.4761, 0.25, 0.8135]], "relaxed_in": "r²SCAN", "starting_structure": "a calculated one from the Alexandria database"}, "values": {"plasma_frequency_eV": 2.43, "rms_fermi_velocity_1e5_m_per_s": 3.25, "resistivity_times_mean_free_path_1e-16_ohm_m2": 29.6, "lowest_plasma_frequency_eV": 1.75, "highest_plasma_frequency_eV": 3.32, "resistivity_times_mean_free_path_along_best_axis_1e-16_ohm_m2": 17.8, "resistivity_times_mean_free_path_along_worst_axis_1e-16_ohm_m2": 49.5}, "ground_state": {"method": "r²SCAN", "program": "dft", "energy_above_hull_meV_per_atom": 0, "magnetic_order": "none"}, "notes_on_the_results": {"notes": ["The plasma frequency is 3.32 eV along b, 1.92 along a and 1.75 along c, with a root mean square of 2.43. On their own k-mesh, these sums have 0.54 states per eV and atom at the Fermi level.", "The resistivity times λ is 17.8 × 10⁻¹⁶ Ω m² along b, 40.1 along a and 49.5 along c, with a harmonic mean of 29.6."]}, "run_times": {"this_property": ["r²SCAN single point with band energies, 15 runs (24 atoms, 84 k-points): from 38 s (bands at 175 k-points) to 2.2 min (bands at 761 k-points) on 16 vCPUs, summing to 21 min.", "BoltzTraP2, band interpolation and Boltzmann transport, 6 runs (24 atoms, 14 bands): from 3 s (32 irreducible k-points) to 66 s (3,045 irreducible k-points) on 4 vCPUs (AMD EPYC), summing to 88 s.", "Together these used 5.7 vCPU-hours."]}}